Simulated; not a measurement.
{"formula": "CuMnO2", "space_group": "C2/m", "property": "effective masses", "method": {"name": "r²SCAN+U without spin–orbit coupling or phonons, as the bare bands' conductivity masses, averaged over each edge's carriers at 300 K", "program": "The DFT code and BoltzTraP2 26.3.1", "known_error": "We have no test on magnets, whose masses depend strongly on the functional and the U."}, "notes": ["A carrier's mass is the harmonic mean over directions.", "The distance to the next band is the least at one k-point, among the states within 0.1 eV of the edge.", "The masses are averaged over magnetic domains.", "The moments are held in their order, which a real crystal may have lost at 300 K. Another order, even of nearly the same energy, can halve or double a heavy mass.", "These masses can depend strongly on the U, and with the same U two codes differed by a quarter in one of our tests. Real carriers in such a crystal may hop as small polarons, which are left out.", "The remaining notes are on the crystal's structure and ground state.", "In our tests on oxides, the gap in r²SCAN with a U missed measured ones by 0.5 eV on average, and was about as often too wide as too narrow.", "r²SCAN+U can choose the wrong magnetic order, or give one to a crystal that really has none."], "caution": "Some of these results are doubtful; see the notes after them.", "values": {"electron_mass_mₑ": 1.2, "electron_masses_by_direction_mₑ": {"at 2° from c": 0.97, "along b": 0.99, "at 2° from the normal to the bc plane": 2.3}, "electron_density_of_states_mass_mₑ": 2.0, "effective_density_of_conduction_states_at_300_K_per_cm3": 6.8e+19, "distance_to_the_next_conduction_band_of_its_spin_eV": 1.68, "hole_mass_mₑ": 2.2, "hole_masses_by_direction_mₑ": {"along b": 1.2, "at 26° from the normal to the ab plane": 2.9, "at 26° from a": 5.4}, "hole_density_of_states_mass_mₑ": 5.3, "effective_density_of_valence_states_at_300_K_per_cm3": 3e+20, "distance_to_the_next_valence_band_of_its_spin_eV": 0.19}, "structure": {"cell": {"a": 5.617, "b": 2.895, "c": 5.87, "beta": 103.99}, "sites": [["Cu", "2a", 0, 0, 0], ["Mn", "2d", 0, 0.5, 0.5], ["O", "4i", 0.0937, 0, 0.3197]], "relaxed_in": "r²SCAN+U (U = 1.7 eV on Mn)", "starting_structure": "a calculated one from the Materials Project"}, "ground_state": {"method": "r²SCAN+U", "program": "dft", "energy_above_hull_meV_per_atom": 0, "magnetic_order": "antiferromagnetic"}, "notes_on_the_results": {"notes": ["The gap of these bands, 0.75 eV, is well under HSE06's, 1.91, but HSE06 can overstate the gaps of such compounds, so either may be the nearer.", "The magnetic cell is twice as large as the crystal's primitive cell. That folds the bands, so the next band can be the same one, brought from another wavevector.", "The remaining notes are on the crystal's structure and ground state.", "In its magnetic order, a distortion strains the crystal by up to 0.3%, which is averaged out in the structure that is given."]}, "run_times": {"this_property": ["r²SCAN+U single point with band energies, 6 runs (8 atoms, 420 k-points, spin-polarised): from 9 s (bands at 107 k-points) to 27 s (bands at 2 k-points) on 16 vCPUs (AMD EPYC), summing to 97 s.", "BoltzTraP2, band interpolation and Boltzmann transport (8 atoms, 6 bands, 672 irreducible k-points): 27 s on 4 vCPUs (Intel Xeon).", "Together these used 28 vCPU-minutes."]}}